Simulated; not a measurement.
{"formula": "Cs2Cu3CoF12", "space_group": "C2/m", "property": "magnetic ground state among collinear orders", "method": {"name": "r²SCAN+U (U = 2.3 eV on Co)", "program": "dft", "known_error": "On oxides and halides with a U in our tests, it told rightly whether a magnet has a net moment or is an antiferromagnet in 158 of 184, missed measured ordered moments by 0.3 μB on average, and gave an order to 10 of 11 that really have none. Its competing phases and elements may have used any of our builds. Put on one zero, their energies agreed within 0.13 meV per atom in nine of ten, but about one magnetic run in fifty ended in another state."}, "notes": ["The moments are spins alone, and a site's is that within a sphere whose radius is about 0.4 of its atom's shortest bond.", "A label such as Cu2 counts that element's sites, in the structure's order.", "The polarisation is averaged over about 0.1 eV.", "With a U, an order of the d orbitals can distort a crystal far more than it really does."], "caution": "Some of these results are doubtful; see the notes after them.", "values": {"magnetic_order": "ferrimagnetic", "kind_of_order_is_decided_in_this_method": false, "net_moment_μB_per_formula_unit": 2.0, "magnetisation_T": 0.086, "site_moments_μB": {"Cu2": -1.0, "Cu1": 0.79, "Co": 3.02, "F1": 0.15, "F2": -0.11}, "spin_polarisation_at_fermi_level_percent": 100, "whole_band_gap_of_the_insulating_spin_eV": 0.63, "list_of_orders": [{"order": "the ground state's order (spins opposed in 2/3 of the Co–Cu pairs at 3.60 Å, 2/3 of the Cu–Cu pairs at 3.63 Å and 2/3 at 6.22 Å)", "energy_meV_per_magnetic_atom": -21}, {"order": "Co opposed to Cu (spins opposed in all of the Co–Cu pairs at 3.60 Å, none of the Cu–Cu pairs at 3.63 Å and none at 6.22 Å)", "energy_meV_per_magnetic_atom": -11.8}, {"order": "spins opposed in 5/6 of the Co–Cu pairs at 3.60 Å, 1/3 of the Cu–Cu pairs at 3.63 Å and 1/3 at 6.22 Å", "energy_meV_per_magnetic_atom": -8.0}, {"order": "parallel spins", "energy_meV_per_magnetic_atom": 0}]}, "structure": {"cell": {"a": 12.333, "b": 7.329, "c": 7.313, "beta": 125.19}, "sites": [["Cs", "4i", 0.3817, 0, 0.6352], ["Cu", "2a", 0, 0, 0], ["Cu", "4e", 0.25, 0.25, 0], ["Co", "2c", 0, 0, 0.5], ["F", "4i", 0.0793, 0, 0.3508], ["F", "4i", 0.3188, 0, 0.0549], ["F", "8j", 0.1219, 0.1974, 0.6908], ["F", "8j", 0.1256, 0.1865, 0.0699]], "relaxed_in": "r²SCAN+U (U = 2.3 eV on Co)", "starting_structure": "a calculated one from the Alexandria database"}, "ground_state": {"method": "r²SCAN+U", "program": "dft", "energy_above_hull_meV_per_atom": 0}, "notes_on_the_results": {"notes": ["By their coarse meshes of k-points, the list's energies can be several meV off.", "The crystal's relaxation began in space group R-3m with 18 atoms in the primitive cell, and didn't keep that symmetry.", "The magnetic order is undecided, since the runs disagree on how the lowest states rank. The values are for one of them. Spins are opposed in all of the Cu1–Cu2 pairs at 3.59 Å and in all of the Co–Cu2 pairs at 3.64 Å.", "This is the lowest state found from 15 collinear starts. The list's distances and energies, per Cu or Co atom, are from rougher runs with fewer k-points, on the structure relaxed from parallel spins. With the two compared states relaxed and with the full k-points, the lowest of them no longer lies lower. The list leaves out further states, from −6.9 up.", "The list's differences are far larger than the final runs', so its states probably have other fillings of the orbitals, and those differences aren't couplings of the spins.", "The electrons with a U may settle in several states, and this is the lowest that a search found in this cell. The orbitals with a U have less symmetry than the starting structure, and the atoms were free to follow.", "It is a half-metal, with its gap in the minority spin.", "The crystal comes out as a metal with its U, which suits insulators: a U favours moments, and an order of charges or orbitals that would open a gap can be missed."]}}